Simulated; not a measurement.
{"formula": "Zr6SnSb", "space_group": "Amm2", "property": "plasma frequency and Fermi velocity", "method": {"name": "r²SCAN", "program": "The DFT code and BoltzTraP2 26.3.1", "known_error": "In our tests on 28 metals, its plasma frequencies missed the measured ones by 13% in the median and were mostly too high, most of all in the magnets Fe and FeSn, at 1.7 and 2.6 times the measured."}, "notes": ["BoltzTraP2 interpolated the bands from 1392 irreducible k-points. The sums over the Fermi surface are at 300 K, without spin–orbit coupling. The plasma frequency is Drude's, unscreened. All electrons are taken to have one mean free path λ, which isn't calculated. Correlations that make electrons heavier are left out."], "values": {"plasma_frequency_eV": 2.81, "rms_fermi_velocity_1e5_m_per_s": 3.12, "resistivity_times_mean_free_path_1e-16_ohm_m2": 20.9, "lowest_plasma_frequency_eV": 2.36, "highest_plasma_frequency_eV": 3.08, "resistivity_times_mean_free_path_along_best_axis_1e-16_ohm_m2": 18.5, "resistivity_times_mean_free_path_along_worst_axis_1e-16_ohm_m2": 26.7}, "structure": {"cell": {"a": 5.156, "b": 6.719, "c": 10.27}, "sites": [["Zr", "2a", 0, 0, 0], ["Zr", "2b", 0.5, 0, 0.2601], ["Zr", "4d", 0, 0.227, 0.7288], ["Zr", "4e", 0.5, 0.2282, 0.5316], ["Sn", "2a", 0, 0, 0.4617], ["Sb", "2b", 0.5, 0, 0.7981]], "relaxed_in": "r²SCAN", "starting_structure": "a calculated one from the Alexandria database"}, "ground_state": {"method": "r²SCAN", "program": "dft", "energy_above_hull_meV_per_atom": 55, "magnetic_order": "none"}, "notes_on_the_results": {"notes": ["The plasma frequency is 3.08 eV along c, 2.95 along b and 2.36 along a, with a root mean square of 2.81. On their own k-mesh, these sums have 0.69 states per eV and atom at the Fermi level.", "The resistivity times λ is 18.5 × 10⁻¹⁶ Ω m² along b, 19.1 along c and 26.7 along a, with a harmonic mean of 20.9."]}, "run_times": {"this_property": ["r²SCAN single point with band energies (8 atoms, 240 k-points, bands at 80 k-points): 28 s on 4 vCPUs (AMD EPYC).", "r²SCAN single point with band energies, 6 runs (8 atoms, 240 k-points): from 18 s (bands at 218 k-points) to 42 s (bands at 1,392 k-points) on 16 vCPUs (AMD EPYC), summing to 2.3 min.", "BoltzTraP2, band interpolation and Boltzmann transport, 4 runs (8 atoms): from 3 s (7 bands, 80 irreducible k-points) to 10 s (8 bands, 1,392 irreducible k-points) on 4 vCPUs (AMD EPYC), summing to 19 s.", "Together these used 40 vCPU-minutes."]}}